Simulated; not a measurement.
{"formula": "CaZnGa2", "space_group": "Cmcm", "property": "optical response and colour of a metal", "method": {"name": "r²SCAN", "program": "dft", "known_error": "In our tests on 21 metals, its reflectance near 633 nm missed the measured one by 4 percentage points in the median, but by 19 to 28 in copper, TiN and AuAl₂, and in an earlier test by 38 in VN."}, "notes": ["The spectrum is that of independent particles, without local fields or spin–orbit coupling. The free electrons' damping isn't calculated, but taken as 0.1 eV. The transitions between bands are smeared by 0.1 eV, and their lifetimes, which would smooth peaks and dips, are left out.", "A reflectance is a flat surface's at normal incidence, and the colour is that of its mirror reflection in daylight. They and ε are means over polarisations. The film is free-standing and has that mean ε, and the sunlight is AM1.5G. The sphere is far smaller than the wavelength, and a value for a range is a mean over photon energy.", "The lowest plasmon is taken as the first energy at which ε₁ rises through zero with an ε₂ under 2, or under 5 if that zero is sharp. The strongest peak of energy loss can lie far higher. Over 8 eV ε₁ often grazes zero, so the plasmon can be many eV wide, and another zero could have counted. Its energy hasn't been tested against measurement."], "structure": {"cell": {"a": 4.433, "b": 10.433, "c": 6.657}, "sites": [["Ca", "4c", 0, 0.0883, 0.25], ["Zn", "4c", 0, 0.7939, 0.25], ["Ga", "8f", 0, 0.3765, 0.055]], "relaxed_in": "r²SCAN", "starting_structure": "a calculated one from the Alexandria database"}, "values": {"unscreened_plasma_energy_of_free_electrons_eV": 4.53, "least_unscreened_plasma_energy_over_polarisations_eV": 4.37, "polarisation_of_plasmon_and_onset": "none, as they are those of the mean ε", "lowest_plasmon_eV": 13.26, "interband_onset_eV": null, "reflectance_percent": {"450 nm": 63, "550 nm": 60, "633 nm": 62, "650 nm": 63}, "permittivity_at_633_nm": {"ε1": -3.2, "ε2": 29}, "interband_ε2": {"0.5 eV": 45, "0.75 eV": 30, "1 eV": 33, "1.25 eV": 30, "1.5 eV": 34, "2 eV": 27, "3 eV": 19, "5 eV": 4.6}, "plasmonic_quality_−ε1/ε2_at_633_nm": 0.11, "colour_CIELAB": {"L*": 82, "a*": 2, "b*": -2, "C*": 3}, "sunlight_absorbed_by_an_opaque_piece_percent": 38, "daylight_through_a_10_nm_film_percent": 17, "width_of_hyperbolic_range_eV": 0.0, "absorption_of_a_small_sphere_in_water_um2_per_um3": {"400 to 700 nm": 11, "700 to 1350 nm": 4.0}, "mean_interband_ε2_from_800_to_2500_nm": 32}, "ground_state": {"method": "r²SCAN", "program": "dft", "energy_above_hull_meV_per_atom": 74, "magnetic_order": "none"}, "notes_on_the_results": {"notes": ["The free electrons' plasma energy is 4.53 eV (4.4 along a, 4.6 along b and 4.6 along c). The mean ε₁ first rises through zero at 0.92 eV, but with an ε₂ of 35 that is too damped to count as a plasmon. The lowest zero that is sharp, or has little loss, is the plasmon at 13.26 eV.", "The mean ε₂ of the transitions between bands is already over 1 at 0.3 eV, the lowest energy that is looked at, so no onset is given. A clear window, in which it stays under 1 just above the plasmon, is looked for only where the plasmon lies under 5 eV.", "At 633 nm, by axis, ε is 9.2 + 29i along a, −8.4 + 29i along b and −11 + 27i along c. Depending on the polarisation, it reflects 56% along a, 65% along b and 66% along c, a contrast of 11 points by the unrounded values.", "The absorption of a small sphere of it in water has no strong, clear peak between 0.5 and 5 eV, but rises to 98 μm² per μm³ by 5 eV. The sphere's plasmon needs ε₁ near −3.5 and a small ε₂.", "From 1.41 eV to 2.53 eV, ε₁ is negative for one polarisation and positive for another, and that is the widest of several such stretches. But to count as hyperbolic it has to be larger in size than ε₂ in both, and no such range is 0.05 eV wide. Within that stretch it comes nearest at 1.91 eV, where ε is 11 + 29i along a, −8.1 + 29i along b and −11 + 30i along c."]}, "run_times": {"this_property": ["r²SCAN single point with independent-particle optics (8 atoms, 480 k-points, 240-point k-mesh for the optics, 104 bands, k·p interpolation between the k-points): 84 s on 4 vCPUs (AMD EPYC)."]}}